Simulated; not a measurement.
{"formula": "Cs2GaAcI6", "space_group": "C2/m", "property": "electric field gradients and quadrupole couplings", "method": {"name": "r²SCAN+rVV10", "program": "dft", "known_error": "In our tests on 74 crystals, 83 quadrupole couplings of various elements lay typically 10% from the measured ones, and within 25% four times in five, though small ones can be far off."}, "notes": ["The gradients are for atoms at rest. Vzz is the tensor's principal value of largest size. A coupling is the size of eQVzz/h, for the isotope's tabulated quadrupole moment Q (Stone, IAEA, INDC(NDS)-0833, 2021). A site's number counts its element's sites in the structure's order.", "Spin–orbit coupling is left out, which can move the gradients at and beside I. In our tests it moved some heavy elements' by next to nothing, and Bi's in Bi₂Se₃ by over half.", "We haven't compared a gradient at Ac with measurement, so the known error doesn't cover it.", "The remaining notes are on the crystal's structure and ground state.", "The gap of a halide in r²SCAN+rVV10 is typically 25 to 35% too narrow, by our tests."], "structure": {"cell": {"a": 15.414, "b": 8.699, "c": 9.15, "beta": 126.74}, "sites": [["Cs", "4i", 0.2568, 0, 0.7467], ["Ga", "2a", 0, 0, 0], ["Ac", "2d", 0, 0.5, 0.5], ["I", "4i", 0.2473, 0, 0.1517], ["I", "8j", 0.0526, 0.2449, 0.3047]], "relaxed_in": "r²SCAN+rVV10", "starting_structure": "a calculated one from the Alexandria database"}, "values": {"sites": {"Cs": {"Vzz_1e21_V_per_m2": -2.99, "asymmetry": 0.43, "isotope": "133Cs", "quadrupole_coupling_size_MHz": 0.248, "highest_NQR_line_MHz": 0.052}, "Ga": {"Vzz_1e21_V_per_m2": 0.6, "asymmetry": 0.59, "isotope": "69Ga", "quadrupole_coupling_size_MHz": 2.5, "highest_NQR_line_MHz": 1.32}, "Ac": {"Vzz_1e21_V_per_m2": 4.74, "asymmetry": 0.6}, "I1": {"Vzz_1e21_V_per_m2": 12.3, "asymmetry": 0.13, "Vzz_axis": "at 13° to its shortest bond (to Ga)", "isotope": "127I", "quadrupole_coupling_size_MHz": 205, "highest_NQR_line_MHz": 61.2}, "I2": {"Vzz_1e21_V_per_m2": 13.0, "asymmetry": 0.07, "Vzz_axis": "at 13° to its shortest bond (to Ga)", "isotope": "127I", "quadrupole_coupling_size_MHz": 217, "highest_NQR_line_MHz": 65.0}}}, "ground_state": {"method": "r²SCAN+rVV10", "program": "dft", "energy_above_hull_meV_per_atom": 95, "magnetic_order": "none"}, "notes_on_the_results": {"notes": ["By Löwdin's projections, I1's p orbital along the axis of Vzz holds 1.67 electrons, and the two across it 1.81 each on average; I2's p orbital along the axis of Vzz holds 1.67 electrons, and the two across it 1.81 each on average. These counts move charge from anions to cations, so they compare only between sites with like neighbours, and to about 0.03 electron. In our tests an imbalance of under 0.2 electron followed the gradient poorly."]}, "run_times": {"this_property": ["r²SCAN+rVV10 single point with electric field gradients (10 atoms, 75 k-points): 18 s on 16 vCPUs (Intel Xeon).", "r²SCAN+rVV10 single point (10 atoms, 75 k-points): 17 s on 16 vCPUs (AMD EPYC).", "Together these used 9.3 vCPU-minutes."]}}